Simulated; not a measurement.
{"material": "amorphous Si₆₇N₁₇H₁₆ at 2.361 g/cm³", "family": "covalent amorphous films", "design": {"base": "Si", "second": "N", "second_percent": 17, "third": "H", "third_percent": 16, "fourth": null, "fourth_percent": 0, "packing": 98}, "nominal_atomic_percent": {"H": 16.0, "N": 17.0, "Si": 67.0}, "method": "One cell of this glass, which learned potentials quenched from the melt and DFT then relaxed. One cell's values scatter about the glass's. Springs hindered gas molecules from forming while it was hot, and where there is Si they also hinder any O from bonding to C or H. The density is an input. So fast a quench leaves far more dangling bonds than a real film has, and the composition may really crystallise or unmix. VASP then calculated the cells in r²SCAN+rVV10 at one k-point, without spin. A cell counts as relaxed if no force is over 0.15 eV/Å. A learned potential proposes how the ions follow a strain or a field, and directions in which it slides are pinned. That can leave one cell's modulus a fifth too high. The moduli are Voigt's averages, an upper bound. Neighbours are counted within 0.4 Å of the sum of their covalent radii but not across four-membered rings, and their means are over the atoms other than hydrogen. The mean bond length averages each kind of bond's median, and leaves out bonds to hydrogen. The formation energy is from the elements' crystals and molecules, whose runs had their own cutoff and k-meshes, with no correction. The electrons' responses are plain r²SCAN's. The spectrum is of independent electrons on a finer mesh, with the empty bands raised by HSE06's shift. The index is at 633 nm, from ε∞ in a finite field, with that spectrum's dispersion. A defect's absorption can pull a cell's index below √ε∞.", "check_against_measurements": {"summary": "Against measurements on deposited films, at their measured densities, this method's mean error, and its root-mean-square error in a change, were: Young's modulus 15% high and 31% (9 cases, and 4 with no value); index 31% high and 76% (10 cases, and 7 with no value); dielectric constant κ 4% low and 23% (13 cases, and 1 with no value). Over amorphous materials of all sorts, they were 1% high and 2% for 50 bond lengths, and 1% high and 13% for 53 coordination numbers. The index did no better than predicting no change. No formation energy or thermal conductivity was compared.", "properties": {"Young's modulus": {"bar": "missed, with an error in a change of 31%, against a bar of 22% and 143% for predicting no change", "least_change_taken_as_resolved": "37%"}, "dielectric constant κ": {"bar": "missed, with an error in a change of 23%, against a bar of 15% and 40% for predicting no change", "least_change_taken_as_resolved": "27%"}, "mean bond length": {"bar": "missed, with an error in a change of 2.7% among films, against a bar of 2% and 22% for predicting no change", "least_change_taken_as_resolved": "4%"}, "mean coordination number": {"bar": "missed, with an error in a change of 13% (15% among films), against a bar of 10% and 69% for predicting no change", "least_change_taken_as_resolved": "17%"}}, "failed": {"refractive index": "an error in a change of 76%, against a bar of 3.5% and 18% for predicting no change"}}, "atoms_in_the_cell": {"H": 18, "N": 20, "Si": 77}, "density_g_per_cm3": 2.361, "youngs_modulus_gpa": 111.709, "mean_coordination": 3.794, "mean_bond_length_angstrom": 2.159, "formation_energy_ev_per_atom": -0.072, "pressure_gpa": 0.869, "bulk_modulus_gpa": 73.398, "shear_modulus_gpa": 44.815, "failures": [], "structure_from_the_learned_potential": {"cubic_cell_side_angstrom": 12.006, "positions_angstrom": {"H": [[5.652, 0.97, 8.636], [5.094, 9.616, 11.122], [7.623, 3.331, 6.528], [4.308, 4.859, 9.077], [4.201, 7.181, 9.899], [2.178, 6.449, 7.112], [6.484, 5.027, 7.917], [10.057, 8.991, 10.672], [10.404, 1.329, 2.981], [10.171, 0.152, 11.632], [3.401, 9.36, 10.678], [2.329, 4.656, 7.527], [0.224, 11.712, 9.542], [9.339, 11.006, 10.603], [10.6, 11.112, 8.375], [6.302, 10.278, 9.146], [10.488, 4.902, 11.357], [7.086, 2.795, 8.926]], "N": [[11.78, 1.811, 0.811], [11.929, 7.491, 8.407], [2.519, 2.529, 1.256], [8.654, 10.729, 9.912], [1.988, 4.434, 3.119], [3.176, 8.186, 5.436], [1.088, 8.35, 10.809], [4.869, 0.532, 11.747], [9.407, 8.919, 7.789], [10.054, 6.39, 2.157], [8.66, 4.286, 1.034], [4.553, 3.892, 6.698], [0.936, 1.857, 3.405], [7.349, 1.962, 11.455], [4.737, 6.765, 7.295], [11.145, 3.827, 2.556], [8.769, 4.23, 3.813], [3.98, 8.263, 2.64], [7.205, 3.376, 5.594], [2.608, 8.57, 8.278]], "Si": [[2.42, 10.31, 8.016], [1.367, 1.85, 0.177], [7.785, 10.312, 5.179], [9.285, 6.044, 6.277], [2.566, 1.677, 9.029], [11.239, 4.758, 6.695], [5.508, 2.706, 5.908], [6.662, 5.301, 10.746], [10.938, 2.616, 9.605], [8.522, 2.589, 0.625], [2.338, 9.165, 11.685], [5.827, 0.736, 7.176], [9.781, 1.259, 5.932], [2.51, 5.457, 4.458], [11.887, 10.662, 1.864], [5.694, 5.439, 2.344], [9.66, 4.696, 2.39], [6.223, 10.609, 3.439], [1.715, 11.37, 0.224], [6.161, 7.515, 6.565], [4.469, 0.096, 3.158], [1.446, 7.701, 9.239], [2.335, 2.773, 2.957], [9.558, 9.857, 1.864], [3.799, 5.766, 0.83], [6.416, 6.872, 4.22], [7.484, 5.6, 0.861], [9.886, 7.589, 11.101], [2.667, 7.802, 1.576], [7.04, 10.501, 10.427], [1.843, 9.218, 4.867], [0.278, 6.013, 5.032], [6.13, 8.763, 11.824], [8.972, 7.471, 1.24], [5.009, 5.133, 7.804], [10.105, 4.754, 9.92], [2.826, 3.96, 6.311], [11.778, 5.762, 8.701], [8.291, 7.545, 7.726], [0.366, 4.973, 2.983], [10.611, 7.609, 5.167], [3.189, 7.505, 7.03], [1.175, 3.123, 10.19], [4.385, 1.927, 10.692], [7.6, 1.635, 2.514], [4.984, 6.809, 11.099], [11.193, 11.496, 5.15], [1.114, 0.72, 4.72], [11.517, 2.143, 2.476], [0.792, 8.675, 2.771], [0.129, 6.999, 11.513], [5.064, 9.4, 1.854], [9.227, 10.564, 8.316], [8.442, 6.342, 9.717], [1.695, 11.657, 9.81], [8.484, 2.606, 4.417], [11.056, 8.48, 7.282], [5.662, 9.558, 5.732], [10.439, 1.623, 11.722], [4.173, 11.148, 6.586], [8.033, 11.946, 6.789], [4.042, 7.312, 4.133], [5.643, 3.095, 2.187], [3.881, 3.355, 0.521], [4.39, 2.256, 3.912], [11.305, 2.482, 7.266], [1.527, 5.504, 10.258], [6.494, 2.952, 10.292], [7.719, 5.085, 4.903], [6.625, 0.354, 11.778], [7.648, 11.444, 1.758], [3.998, 11.554, 0.94], [0.497, 10.173, 6.616], [1.586, 1.955, 6.747], [9.859, 9.692, 4.203], [2.899, 11.271, 4.587], [11.755, 6.823, 1.866]]}}, "structure_relaxed_by_dft": {"cubic_cell_side_angstrom": 12.006, "positions_angstrom": {"H": [[5.646, 0.96, 8.572], [4.989, 9.634, 10.953], [7.66, 3.26, 6.524], [4.299, 4.773, 9.128], [4.045, 7.142, 10.035], [2.136, 6.407, 7.249], [6.473, 5.02, 7.986], [10.026, 8.991, 10.649], [10.384, 1.393, 3.011], [10.195, 0.12, 11.631], [3.342, 9.37, 10.752], [2.394, 4.636, 7.549], [0.197, 11.724, 9.565], [9.327, 10.998, 10.535], [10.539, 11.135, 8.238], [6.299, 10.291, 9.023], [10.533, 4.856, 11.426], [7.08, 2.864, 8.886]], "N": [[11.767, 1.825, 0.824], [11.892, 7.45, 8.438], [2.51, 2.581, 1.255], [8.63, 10.75, 9.841], [2.072, 4.479, 3.134], [3.014, 8.179, 5.523], [1.043, 8.325, 10.845], [4.885, 0.595, 11.717], [9.381, 8.864, 7.783], [10.071, 6.393, 2.175], [8.682, 4.315, 1.022], [4.584, 3.843, 6.715], [0.954, 1.887, 3.42], [7.355, 2.012, 11.415], [4.686, 6.703, 7.333], [11.215, 3.865, 2.511], [8.858, 4.176, 3.819], [4.012, 8.42, 2.627], [7.24, 3.319, 5.585], [2.57, 8.564, 8.329]], "Si": [[2.415, 10.294, 8.013], [1.35, 1.892, 0.181], [7.645, 10.249, 4.994], [9.344, 5.987, 6.318], [2.544, 1.695, 9.034], [11.286, 4.697, 6.727], [5.526, 2.671, 5.89], [6.616, 5.329, 10.788], [10.899, 2.587, 9.62], [8.531, 2.621, 0.601], [2.27, 9.139, 11.74], [5.796, 0.66, 7.117], [9.75, 1.172, 5.943], [2.655, 5.556, 4.444], [11.945, 10.695, 1.863], [5.77, 5.464, 2.486], [9.704, 4.695, 2.388], [6.353, 10.804, 3.16], [1.725, 11.443, 0.182], [6.148, 7.402, 6.614], [4.436, 0.1, 3.133], [1.393, 7.698, 9.27], [2.353, 2.809, 2.967], [9.62, 9.858, 1.857], [3.86, 5.808, 1.017], [6.602, 6.854, 4.25], [7.472, 5.615, 0.904], [9.861, 7.599, 11.128], [2.686, 7.812, 1.649], [7.007, 10.532, 10.323], [1.735, 9.22, 4.905], [0.356, 5.95, 5.077], [6.042, 8.84, 11.711], [8.973, 7.49, 1.275], [4.988, 5.073, 7.852], [10.103, 4.729, 9.999], [2.863, 3.987, 6.288], [11.728, 5.718, 8.736], [8.287, 7.453, 7.769], [0.426, 4.995, 3.022], [10.663, 7.559, 5.193], [3.132, 7.47, 7.097], [1.133, 3.135, 10.177], [4.388, 2.008, 10.692], [7.642, 1.659, 2.479], [4.937, 6.82, 11.174], [11.186, 11.476, 5.124], [1.126, 0.725, 4.722], [11.529, 2.175, 2.49], [0.783, 8.664, 2.793], [0.088, 6.974, 11.551], [5.083, 9.514, 1.758], [9.184, 10.527, 8.246], [8.433, 6.305, 9.787], [1.679, 11.649, 9.789], [8.536, 2.558, 4.407], [11.04, 8.441, 7.302], [5.551, 9.334, 5.57], [10.439, 1.593, 11.726], [4.184, 11.028, 6.541], [7.958, 11.824, 6.697], [4.217, 7.742, 4.243], [5.667, 3.119, 2.208], [3.889, 3.418, 0.565], [4.388, 2.248, 3.904], [11.279, 2.408, 7.29], [1.481, 5.482, 10.282], [6.494, 3.008, 10.262], [7.811, 5.038, 4.911], [6.648, 0.39, 11.677], [7.815, 11.532, 1.575], [3.998, 11.607, 0.898], [0.442, 10.182, 6.644], [1.59, 1.984, 6.723], [9.824, 9.637, 4.216], [2.882, 11.231, 4.568], [11.77, 6.825, 1.885]]}}, "run_times": ["melt and quenches on learned NEPs in LAMMPS, and an anneal on PET-MAD-S 1.6, 6 runs (115 atoms): 2,696 to 3,820 s each on 4 vCPUs (Intel Xeon).", "r²SCAN+rVV10 relaxation in VASP, 6 runs (115 atoms): 423 to 1,524 s each on 16 vCPUs (AMD EPYC, Intel Xeon).", "r²SCAN response to a field in VASP, 4 runs (115 atoms): 1,030 to 2,487 s each on 16 vCPUs (AMD EPYC, Intel Xeon).", "r²SCAN+rVV10 force constants in VASP, 4 runs (115 atoms): 523 to 986 s each on 16 vCPUs (AMD EPYC, Intel Xeon).", "r²SCAN+rVV10 elastic constants in VASP, 6 runs (115 atoms): 994 to 1,706 s each on 16 vCPUs (AMD EPYC, Intel Xeon).", "HSE06 levels in VASP, 4 runs (115 atoms): 110 to 127 s each on 16 vCPUs (AMD EPYC, Intel Xeon).", "r²SCAN optical spectrum in VASP, 4 runs (115 atoms): 499 to 1,121 s each on 16 vCPUs (AMD EPYC, Intel Xeon)."]}